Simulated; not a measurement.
{"formula": "TiBi", "space_group": "P6_3/mmc", "property": "electric field gradients and quadrupole couplings", "method": {"name": "r²SCAN", "program": "dft", "known_error": "In our tests on 74 crystals, none a known magnet or with a U, 83 quadrupole couplings lay typically 10% from the measured ones, but small ones can be far off, and in four salts with nearly degenerate d orbitals Fe's Mössbauer splittings were mostly 1.6 to 3 times too large."}, "notes": ["The gradients are for atoms at rest. Vzz is the tensor's principal value of largest size. A coupling is the size of eQVzz/h, for the isotope's tabulated quadrupole moment Q (Stone, IAEA, INDC(NDS)-0833, 2021, and for Bi arXiv:2503.19488). The gradients are calculated with harder PAW data than usual, which can change the gradients at elements other than Bi by about a tenth.", "Spin–orbit coupling is left out, which can move the gradients at and beside Bi. In our tests it moved some heavy elements' by next to nothing, and Bi's in Bi₂Se₃ by over half.", "The gradients are those of the magnetic state, whose order, uneven filling of the orbitals or slight distortion can give a site a gradient or an asymmetry that the structure's symmetry forbids. Where it makes a site's atoms differ, the largest is given. An NQR line leaves out the hyperfine field of that order, which would split it.", "The remaining notes are on the crystal's structure and ground state.", "r²SCAN can give a metal moments that are too large, or that the real one lacks, and can choose the wrong order."], "caution": "Some of these results are doubtful; see the notes after them.", "structure": {"cell": {"a": 4.19, "c": 6.307}, "sites": [["Ti", "2a", 0, 0, 0], ["Bi", "2c", "1/3", "2/3", 0.25]], "relaxed_in": "r²SCAN", "starting_structure": "a calculated one from the Open Quantum Materials Database"}, "values": {"sites": {"Ti": {"Vzz_1e21_V_per_m2": -5.15, "asymmetry": 0.01, "isotope": "49Ti", "quadrupole_coupling_size_MHz": 30.7, "highest_NQR_line_MHz": 6.59}, "Bi": {"Vzz_1e21_V_per_m2": 7.06, "asymmetry": 0.51, "Vzz_axis": "along c", "isotope": "209Bi", "quadrupole_coupling_size_MHz": 72.1, "highest_NQR_line_MHz": 11.7}}}, "ground_state": {"method": "r²SCAN", "program": "dft", "energy_above_hull_meV_per_atom": 22, "magnetic_order": "antiferromagnetic"}, "notes_on_the_results": {"notes": ["By Löwdin's projections, Bi's p orbital along the axis of Vzz holds 1.28 electrons, and the two across it 1.28 each on average. These counts move charge from anions to cations, so they compare only between sites with like neighbours, and to about 0.03 electron. In our tests an imbalance of under 0.2 electron followed the gradient poorly.", "At Ti, a coarser mesh of k-points may change the gradient by up to a quarter, or by 0.04 × 10²¹ V/m² where it is small."]}, "run_times": {"this_property": ["r²SCAN single point with electric field gradients, 2 runs (8 atoms, spin-polarised, 800 eV cutoff): 72 s (924 k-points) and 2.3 min (2,016 k-points) on 16 vCPUs (AMD EPYC).", "r²SCAN single point (8 atoms, 1,408 k-points, spin-polarised): 34 s on 16 vCPUs (AMD EPYC).", "Together these used 66 vCPU-minutes."]}}